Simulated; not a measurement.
{"formula": "Sc3GaC", "space_group": "Pm-3m", "property": "surface energy and work function", "of": {"face": "(1 1 0)", "termination": "half a plane of Sc, with ScGaC at 1.58 Å beneath it as cut"}, "method": {"name": "r²SCAN on a slab", "program": "dft", "known_error": "In our r²SCAN tests, work functions were 0.2 eV too low on average and up to 0.7 (37 faces of 16 crystals), and five elements' mean surface energies within 21% of measurement; compounds' are untested."}, "notes": ["The surface stress is rough: in our test on one face of a metal, it went from 0.8 to 1.9 N/m with the mesh and the thickness.", "The cut leaves half of one plane on each side, and a face that ends in a whole plane can have very different values.", "The cut breaks 28.4 Sc–Sc (3.16 Å), 21.3 Sc–Ga (3.16 Å) and 7.1 Sc–C (2.23 Å) bonds per nm², for the two new faces together.", "The slab is bare and stoichiometric. A learned potential (PET-OMat) chose its cut and starting positions, from which r²SCAN relaxed it. A reconstruction may have been missed, and no other thickness was tried."], "caution": "The crystal's structure or ground state is in some doubt; see the notes after the results.", "values": {"surface_energy_J_per_m2": 1.73, "work_function_eV": 2.4, "tensile_surface_stress_averaged_over_directions_N_per_m": 1.3, "outer_atoms_move_out_from_slab_middle_A": {"Sc": -0.46}}, "structure": {"cell": {"a": 4.467}, "sites": [["Sc", "3c", 0, 0.5, 0.5], ["Ga", "1a", 0, 0, 0], ["C", "1b", 0.5, 0.5, 0.5]], "relaxed_in": "r²SCAN", "starting_structure": "a calculated one from the Materials Project", "slab": {"atoms": 25, "thickness_A": 15.8, "surface_cell": {"a": 4.47, "b": 6.32, "gamma": 90.0}}}, "ground_state": {"method": "r²SCAN", "program": "dft", "energy_above_hull_meV_per_atom": 0, "magnetic_order": "none"}, "notes_on_the_results": {"notes": ["The remaining notes are on the crystal's structure and ground state.", "The ground state's bands, in r²SCAN, touch or overlap only slightly, and that functional can close a real gap."]}, "run_times": {"this_property": ["The learned potential PET-OMat, first guess at the structure, which DFT may not use (5 atoms): 8 s on 4 vCPUs (Intel Xeon).", "The learned potential PET-OMat, screening and relaxations of candidate slabs, 3 runs (at most 112 atoms): from 34 s (1 face) to 84 s (7 faces) on 16 vCPUs, summing to 2.5 min.", "r²SCAN relaxation in a fixed cell (15 atoms, 81 k-points, cell with vacuum, 5 steps): 29 s on 4 vCPUs (Intel Xeon 6975P-C).", "r²SCAN single point, 3 runs: from 17 s (5 atoms, 2,535 k-points) to 32 s (5 atoms, 2,457 k-points) on 4 vCPUs, summing to 73 s.", "r²SCAN relaxation in a fixed cell, 3 runs (cell with vacuum): from 36 s (25 atoms, 54 k-points, 4 steps) to 2.3 min (60 atoms, 24 k-points, 7 steps) on 16 vCPUs (Intel Xeon), summing to 3.6 min.", "r²SCAN single point, 4 runs: from 29 s (30 atoms, 81 k-points, cell with vacuum) to 86 s (60 atoms, 45 k-points, cell with vacuum) on 16 vCPUs (Intel Xeon), summing to 3.4 min.", "r²SCAN single point (5 atoms, 2,106 k-points): 24 s on 4 vCPUs (AMD EPYC).", "Together these used 2.7 vCPU-hours.", "These runs were for 4 cuts of its faces together."]}}